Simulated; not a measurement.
{"material": "amorphous As₃₆Ga₁₉Se₄₅", "nominal_atomic_percent": {"As": 36.0, "Ga": 19.0, "Se": 45.0}, "how_its_cells_were_made": "A learned potential (a NEP) cooled 6 melts of about 100 atoms (starting temperature 1200 K) at 0.7 K/ps, under 0.3 GPa, and another, PET-MAD, annealed them. VASP, in r²SCAN+rVV10 without spin, then relaxed each glass's atoms and volume at 0 K. The melts were cooled under a load, which was chosen to bring six trial glasses near their measured densities. So fast a quench leaves more disorder than a real glass has, and the composition may really crystallise or unmix.", "cell": "Number 1 of 6. One cell's values scatter about the glass's.", "atoms_in_the_cell": {"As": 35, "Ga": 19, "Se": 44}, "structure": {"method": "A learned potential's quench, last relaxed in r²SCAN+rVV10 by our DFT code.", "cubic_cell_side_angstrom": 13.791, "positions_angstrom": {"As": [[5.48, 7.99, 7.39], [5.09, 8.51, 13.33], [5.69, 10.9, 0.05], [5.67, 7.23, 4.99], [8.69, 8.32, 8.42], [3.24, 13.37, 1.67], [10.21, 0.11, 6.94], [5.46, 7.93, 1.99], [11.59, 1.13, 10.86], [0.79, 1.61, 4.54], [8.45, 9.3, 1.15], [7.03, 7.05, 12.77], [4.43, 5.14, 5.47], [3.9, 0.63, 13.27], [5.59, 5.52, 7.68], [3.19, 8.37, 8.19], [11.41, 5.02, 7.0], [12.59, 2.99, 7.96], [2.31, 6.4, 5.8], [7.49, 10.44, 8.29], [1.46, 5.66, 8.02], [6.45, 10.18, 2.28], [5.74, 5.0, 13.51], [3.5, 5.83, 12.92], [6.38, 6.4, 10.45], [3.28, 11.14, 0.65], [4.01, 6.91, 10.76], [8.99, 8.06, 4.66], [0.85, 5.21, 4.23], [2.46, 3.89, 11.88], [2.52, 9.86, 6.35], [4.27, 3.08, 10.43], [3.67, 5.08, 9.14], [6.4, 4.07, 11.31], [2.36, 2.46, 0.08]], "Ga": [[10.92, 13.1, 0.31], [1.54, 8.34, 2.11], [11.22, 3.85, 0.07], [11.07, 1.66, 3.13], [10.36, 10.91, 10.65], [0.8, 11.46, 9.59], [8.07, 0.34, 11.6], [13.22, 6.79, 13.15], [13.61, 12.49, 6.53], [8.2, 1.73, 1.65], [4.12, 10.28, 9.46], [11.37, 5.33, 10.69], [13.01, 10.14, 13.33], [12.99, 6.97, 4.7], [2.8, 13.48, 6.93], [11.53, 8.62, 2.31], [4.74, 1.32, 4.3], [8.03, 2.08, 5.46], [6.65, 0.82, 8.04]], "Se": [[13.36, 1.42, 2.49], [13.54, 9.12, 3.6], [6.95, 1.39, 13.5], [6.13, 13.75, 10.16], [12.83, 3.22, 10.38], [9.44, 1.87, 10.36], [1.53, 0.49, 12.81], [1.04, 3.37, 7.32], [7.93, 13.44, 6.08], [4.45, 1.43, 6.81], [7.54, 2.96, 7.59], [2.65, 11.29, 10.98], [2.79, 2.54, 3.58], [2.22, 6.08, 2.47], [10.02, 9.18, 6.54], [10.8, 6.63, 3.61], [7.75, 6.15, 5.61], [9.28, 12.02, 8.86], [0.33, 10.24, 7.47], [1.55, 12.98, 4.85], [10.46, 2.23, 5.4], [12.78, 6.99, 7.12], [9.26, 12.12, 12.59], [6.32, 10.09, 10.37], [11.49, 12.5, 5.49], [12.71, 11.43, 11.17], [0.79, 13.7, 8.44], [9.82, 5.07, 12.45], [13.29, 4.84, 0.7], [11.36, 8.34, 13.7], [9.86, 3.52, 2.06], [1.13, 8.6, 13.5], [9.61, 13.64, 2.36], [7.84, 7.08, 1.96], [11.94, 1.46, 13.26], [3.24, 9.91, 2.72], [9.91, 10.24, 2.85], [9.97, 8.59, 10.43], [4.15, 11.5, 7.16], [13.27, 6.73, 10.79], [12.84, 11.91, 1.08], [9.93, 5.26, 8.79], [5.1, 13.07, 3.2], [6.74, 2.7, 3.55]]}}, "density": {"method": "The volume that VASP's r²SCAN+rVV10 gave after the learned potential's quench.", "known_error": "It was about 4% under the measured density in 32 chalcogenide glasses and films.", "g_per_cm3": 4.7}, "thermal_conductivity": {"method": "Calculated by the harmonic theory of Allen and Feldman, in r²SCAN+rVV10 without spin, by our plane-wave PAW DFT code. That relaxed the cell's atoms again at its volume, to 0.003 eV/Å, and found its force constants by perturbation theory, at 420 eV and Γ. They were interpolated to 4×4×4 wavevectors, with the long-ranged forces of the Born charges. A mode's diffusivity sums its couplings to the others by the heat flux, and we gave that sum's delta function a Gaussian's standard deviation of 0.48 meV, which is four spacings of the lower half of the modes. The modes have Bose–Einstein statistics, and the structure is frozen at every temperature. Anharmonicity, the long free paths of sound waves, any electrons' heat and a film's interfaces are left out.", "known_error": "It usually reads low, and it failed its check on changes. For about 35 chalcogenide glasses and films at room temperature, it gave a median of about 0.75 of the measured value, and 0.6 to 1.15 for eight in ten. Most bulk selenides read about 0.7, as did Ge₂Sb₂Te₅, the best-measured film, while one laboratory's films and two Te-rich glasses mostly read high. It followed the changes among bulk Ge–Ga–Se glasses, but among like tellurides it did worse than assuming none. Other temperatures are unchecked, and many such glasses soften or crystallise below 600 K.", "at_300_k_w_per_m_k": 0.191, "along_x_y_and_z_at_300_k_w_per_m_k": [0.205, 0.166, 0.203], "by_temperature_w_per_m_k": {"100 K": 0.167, "150 K": 0.18, "200 K": 0.187, "250 K": 0.19, "300 K": 0.191, "400 K": 0.193, "500 K": 0.194, "600 K": 0.195}}, "dielectric_response": {"method": "Perturbation theory in r²SCAN+rVV10 by our DFT code, on one shifted k-point, with the ions' part from the harmonic modes at Γ. One soft mode can dominate that part in a cell.", "known_error": "These weren't checked against measurements, and defect levels in a quenched cell's gap can inflate them. In 99 chalcogenide cells the electronic constant was a median 6% above that of a method in VASP, and the static one 9%. In this cell, the program warned that the k-points may be too few for this response.", "electronic_dielectric_constant": 8.65, "static_dielectric_constant": 13.6, "mean_born_charges_e": {"As": 0.73, "Ga": 2.54, "Se": -1.68}}, "run_times": ["r²SCAN+rVV10 relaxation, perturbation theory with a field and Allen–Feldman sums in our DFT code (98 atoms): 3,680 s on 16 vCPUs (AMD EPYC)."]}